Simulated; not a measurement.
{"formula": "RhPd2Pt2", "space_group": "R-3m", "property": "magnetocrystalline anisotropy and orbital moments", "method": {"name": "r²SCAN with spin–orbit coupling, in the projected form, by second variation, summed by tetrahedra", "program": "dft", "known_error": "On 20 ferromagnetic metals in our tests, given their measured structures and orders, it had the measured easy direction for 16 and the anisotropy constant within a factor of two for 10, but another order can reverse its sign. r²SCAN has no unique form for spins that can tilt. On 60 random magnets with small cells, in the DFT code but with smearing, older PAW data and coarser k-meshes, the spin–orbit part in its multicollinear form, which we trust less, differed from the projected form's by a median of 21%, and had the other sign for 6. In the projected form, second variation came within 10% of self-consistent runs for 56 of the 58 of those that had both."}, "notes": ["The anisotropy field is 2K/M, the magnetic hardness is √(K/μ₀M²), and the bound on the energy product is for a coercivity as large as that field.", "With so heavy an element, second variation can be a third off a self-consistent result.", "The anisotropy is for 0 K, and includes the dipolar energy. We haven't tested the orbital moments against measurements.", "The remaining notes are on the crystal's structure and ground state.", "The magnetic orders were compared without spin–orbit coupling, which is strong on Rh, and can change which is lowest.", "r²SCAN can give a metal moments that are too large, or that the real one lacks, and can choose the wrong order."], "values": {"anisotropy_constant_MJ_per_m3": 6.79, "anisotropy_energy_meV_per_magnetic_atom": 3.2, "easy_axis": "c", "direction_is_clear_of_the_k_point_error": true, "anisotropy_field_T": 42, "magnetic_hardness_parameter": 7.15, "bound_on_the_energy_product_kJ_per_m3": 33, "spin_magnetisation_T": 0.41, "orbital_moments_μB": {"spins along c": {"Rh": 0.071, "Pd": 0.038, "Pt": 0.077}, "spins along a": {"Rh": 0.034, "Pd": 0.021, "Pt": 0.107}}}, "structure": {"cell": {"a": 2.754, "c": 34.138}, "sites": [["Rh", "3a", 0, 0, 0], ["Pd", "6c", 0, 0, 0.1334], ["Pt", "6c", 0, 0, 0.3987]], "relaxed_in": "r²SCAN", "starting_structure": "a calculated one from the Alexandria database"}, "ground_state": {"method": "r²SCAN", "program": "dft", "energy_above_hull_meV_per_atom": 29, "magnetic_order": "ferromagnetic"}, "notes_on_the_results": {"notes": ["Spin–orbit coupling is added to the collinear state by second variation. In r²SCAN the spin moments within atomic spheres are Rh 1.17, Pd 0.33, Pt 0.44 μB. The magnetic atoms are taken to be those of Rh.", "The easy axis is c. Spins at right angles to it, along a, cost 3.17 meV per magnetic atom more, so K = 6.79 MJ/m³, to within about 0.66 from the k-points and how they are summed.", "In meV per magnetic atom, the energy along a less that along c is made of +3.79 from spin–orbit coupling in second variation with smearing, −0.62 from removing the smearing and −0.01 from the dipolar fields between the atoms (without a sample's shape). Half the change in each element's spin–orbit energy is Rh −0.60, Pd −0.68, Pt +3.95. That splits what two elements cause together equally between them, and would add up to the first part if second order were exact.", "Orbital moments are means over a site's atoms, projected on orthogonalised (Löwdin) atomic orbitals, in second variation, and positive where parallel to the atom's spin.", "The dipolar part is summed over the spin density of the run without spin–orbit coupling. It leaves out each atom's field on itself, taking an atom to be all the points that lie nearest to it.", "In its projected form, r²SCAN sees the spin density only along the direction that is being tested, so a tilt of the spins away from that direction has no exchange field.", "The finest k-mesh has 18,225 points. The directions' energies are summed on it by tetrahedra, which have no smearing but converge more slowly with the k-mesh. The density, the spin and orbital moments and the elements' shares have a Gaussian smearing of 0.1 eV. The PAW data and the cutoff, of 627 eV, are the defaults of the DFT code."]}, "run_times": {"this_property": ["r²SCAN single point (5 atoms, 675 k-points, spin-polarised): 22 s on 4 vCPUs (Intel Xeon).", "NumPy and SciPy, dipolar sum over the spin density: 2 s on 4 vCPUs (Intel Xeon).", "r²SCAN single point with force-theorem magnetic anisotropy, continued from the converged state, 2 runs (5 atoms, 675 k-points, spin-polarised): 2.6 min (5,400-point k-mesh for the non-self-consistent bands) and 6.0 min (18,225-point k-mesh for the non-self-consistent bands) on 4 vCPUs (Intel Xeon).", "Together these used 36 vCPU-minutes."]}}